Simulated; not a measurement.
{"formula": "ScIr2Ga", "space_group": "P4/mmm", "property": "electric field gradients and quadrupole couplings", "method": {"name": "r²SCAN", "program": "dft", "known_error": "These runs use's own PAW data, which differ from the ground state's."}, "notes": ["The gradients are for atoms at rest. Vzz is the tensor's principal value of largest size. A coupling is the size of eQVzz/h, for the isotope's tabulated quadrupole moment Q (Stone, IAEA, INDC(NDS)-0833, 2021).", "Spin–orbit coupling is left out, which can move the gradients at and beside Ir. In our tests it moved some heavy elements' by next to nothing, and Bi's in Bi₂Se₃ by over half."], "caution": "Some of these results are doubtful; see the notes after them.", "values": {"sites": {"Sc": {"Vzz_1e21_V_per_m2": -1.29, "asymmetry": 0.0, "isotope": "45Sc", "quadrupole_coupling_size_MHz": 6.87, "highest_NQR_line_MHz": 1.47}, "Ir": {"Vzz_1e21_V_per_m2": 19.5, "asymmetry": 0.33, "Vzz_axis": "along c", "isotope": "191Ir", "quadrupole_coupling_size_MHz": 385, "highest_NQR_line_MHz": 196}, "Ga": {"Vzz_1e21_V_per_m2": 2.26, "asymmetry": 0.0, "isotope": "69Ga", "quadrupole_coupling_size_MHz": 9.34, "highest_NQR_line_MHz": 4.67}}}, "structure": {"cell": {"a": 4.223, "c": 3.37}, "sites": [["Sc", "1a", 0, 0, 0], ["Ir", "2e", 0, 0.5, 0.5], ["Ga", "1c", 0.5, 0.5, 0]], "relaxed_in": "r²SCAN", "starting_structure": "a calculated one from the Alexandria database"}, "ground_state": {"method": "r²SCAN", "program": "dft", "energy_above_hull_meV_per_atom": 11, "magnetic_order": "none"}, "notes_on_the_results": {"notes": ["By Löwdin's projections in the DFT code, Ir's d orbitals hold 8.13 electrons, and dxy + dx²−y² − (dxz + dyz)/2 − dz² is −0.05, with z along the axis of Vzz. These counts move charge from anions to cations, so they compare only between sites with like neighbours, and to about 0.03 electron. A positive imbalance makes Vzz more positive, but uneven p orbitals, which aren't counted, often outweigh it.", "The gradient at Ir is less sure than the known error says.", "At Sc and Ga, a coarser mesh of k-points may change the gradient by up to a quarter, or by 0.04 × 10²¹ V/m² where it is small.", "The remaining notes are on the crystal's structure and ground state.", "The crystal lies 11 meV per atom above another structure of this formula, one from the Materials Project in space group Fm-3m."]}, "run_times": {"this_property": ["r²SCAN single point with electric field gradients (4 atoms, 16,606 k-points): 63 s on 4 vCPUs (Intel Xeon).", "r²SCAN single point with electric field gradients on a coarser k-mesh as a check (4 atoms, 6,272 k-points): 17 s on 4 vCPUs (Intel Xeon).", "r²SCAN single point (4 atoms, 3,388 k-points): 18 s on 4 vCPUs (AMD EPYC).", "Together these used 6.5 vCPU-minutes."]}}